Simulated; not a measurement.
{"formula": "Y(CO3)F", "space_group": "P-62m", "property": "band gap under pressure", "method": {"name": "r²SCAN, from cells of slightly less and more volume with the shape and atoms relaxed, at 0 K", "program": "dft", "known_error": "In our tests of r²SCAN on nine mostly stiff crystals without moments, the gap's dE/d ln V was on average 1.0 eV from the measured one and its dE/dP 7 meV per GPa, though a soft crystal's error per GPa can be many times that."}, "notes": ["The remaining notes are on the crystal's structure and ground state.", "The gap in r²SCAN is typically 20 to 30% too narrow, by our tests."], "caution": "Some of these results are doubtful; see the notes after them.", "values": {"gap_slope_with_pressure_meV_per_GPa": 20.7, "gap_slope_with_log_volume_eV": -2.71, "least_direct_gap_slope_with_log_volume_eV": -2.07, "hydrostatic_bulk_modulus_GPa": 131}, "structure": {"cell": {"a": 6.873, "c": 4.757}, "sites": [["Y", "3f", 0.3229, 0, 0], ["C", "3g", 0.6036, 0, 0.5], ["O", "3g", 0.4162, 0, 0.5], ["O", "6i", 0.6916, 0, 0.2641], ["F", "1a", 0, 0, 0], ["F", "2c", "1/3", "2/3", 0]], "relaxed_in": "r²SCAN", "starting_structure": "a guess, made by putting other elements into another crystal's structure, and relaxing or resizing it with learned potentials"}, "ground_state": {"method": "r²SCAN", "program": "dft", "energy_above_hull_meV_per_atom": 44, "band_gap_eV": 5.3, "magnetic_order": "none"}, "notes_on_the_results": {"notes": ["With 2% less and more volume (steps of 0.02 in ln V), and the shape and atoms relaxed, the pressure changes by +2.74 and −2.49 GPa, which is a bulk modulus of 131 GPa. Each 1% of volume changes a by 0.38% and c by 0.24%.", "The r²SCAN gap changes by +52 meV when squeezed and by −56 meV when stretched, so dE/d ln V is −2.71 eV and dE/dP is 20.7 meV per GPa.", "The least direct gap changes by +39 meV when squeezed and by −43 meV when stretched, so its dE/d ln V is −2.07 eV and its dE/dP is 15.8 meV per GPa.", "Its elastic constants didn't settle whether the structure is mechanically stable, and these results are for it with its symmetry kept.", "The remaining notes are on the crystal's structure and ground state.", "The crystal lies 44 meV per atom above another structure of this formula, one from our own calculations in space group P-62c."]}, "run_times": {"this_property": ["r²SCAN relaxation in a fixed cell, 5 runs (18 atoms, 288 k-points): from 8 s (1 step) to 22 s (6 steps) on 16 vCPUs (AMD EPYC), summing to 69 s.", "r²SCAN single point with band energies, 3 runs (18 atoms, 80 k-points, bands at 40 k-points): 17 to 20 s each on 4 vCPUs (AMD EPYC), summing to 55 s.", "Together these used 22 vCPU-minutes."]}}